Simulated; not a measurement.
{"formula": "C15H14O5", "space_group": "P2_1", "property": "orbital make-up of the electronic states", "method": {"name": "r²SCAN+rVV10, with Löwdin's projections of the states", "program": "our DFT code", "known_error": "In our tests on 61 crystals, our DFT code and VASP agreed within 0.05 eV on a centre and 1 point on a share nine times in ten, but another choice of orbitals often changes a share by 10 to 60% of itself, and typically moves a centre by 0.1 eV, or by 0.3 for an early metal's d and 0.7 for a metal's p."}, "notes": ["Our DFT code projects the states on free atoms' orbitals, made orthogonal by Löwdin's method, and our own script averages over energy, so counts and shares are approximate.", "A shell's centre is the mean energy of the middle 80% of its filled states, over all its element's atoms, and its marks are the means around their 10% and 90% points. Its count includes its share of the bonds, so a formally empty shell has one too.", "What a shell has below the lowest energy that is counted, as in the 2s bands of N, O and F, is left out, so its count can be short.", "Energies are from the valence-band top, and states are counted down to −12 eV. A shell may have gaps between its marks, so its centre is a mean and needn't be a level. Weight in a distant band can pull a mark far out, and the centre too.", "The shares of the highest filled and the lowest empty state are means over any states that are degenerate with them. Those within 0.3 eV can differ, since a flatter band nearby can outweigh that state.", "The rest of the states lies in shells that aren't named, such as most elements' outer s, or in no orbital, as between the atoms.", "The remaining notes are on the crystal's structure and ground state.", "In a crystal of molecules, the gap in r²SCAN+rVV10 was typically 35 to 45% narrower than by G₀W₀ in our tests."], "values": {"filled_shells": {"C 2p": {"electrons_per_atom": 2.7, "centre_eV": -4.98, "lower_mark_eV": -9.5, "upper_mark_eV": -1.1}, "H 1s": {"electrons_per_atom": 0.7, "centre_eV": -5.71, "lower_mark_eV": -9.9, "upper_mark_eV": -2.7}, "O 2p": {"electrons_per_atom": 4.4, "centre_eV": -4.18, "lower_mark_eV": -8.0, "upper_mark_eV": -1.3}}, "shares_within_0.3_eV_of_the_valence_band_top_percent": {"C 2p": 65, "O 2p": 29, "H 1s": 4, "the rest": 2}, "shares_within_0.3_eV_of_the_conduction_band_bottom_percent": {"C 2p": 68, "O 2p": 26, "H 1s": 1, "the rest": 5}, "shares_of_the_highest_filled_state_percent": {"C 2p": 66, "O 2p": 29, "H 1s": 4, "the rest": 2}, "shares_of_the_lowest_empty_state_percent": {"C 2p": 67, "O 2p": 26, "H 1s": 2, "the rest": 6}}, "structure": {"cell": {"a": 9.709, "b": 6.066, "c": 11.378, "beta": 101}, "sites": [["C", "2a", 0.0526, 0, 0.1993], ["C", "2a", 0.0755, 0.214, 0.1794], ["C", "2a", 0.0848, 0.4403, 0.8703], ["C", "2a", 0.1322, 0.6484, 0.9377], ["C", "2a", 0.1482, 0.6252, 0.6188], ["C", "2a", 0.1469, 0.7527, 0.5171], ["C", "2a", 0.1938, 0.354, 0.2323], ["C", "2a", 0.2034, 0.7091, 0.732], ["C", "2a", 0.2004, 0.9663, 0.5279], ["C", "2a", 0.2118, 0.574, 0.8422], ["C", "2a", 0.2549, 0.9243, 0.7424], ["C", "2a", 0.2543, 0.0518, 0.6408], ["C", "2a", 0.3458, 0.4631, 0.8938], ["C", "2a", 0.4225, 0.3565, 0.345], ["C", "2a", 0.4269, 0.8739, 0.1329], ["H", "2a", 0.1075, 0.2767, 0.9068], ["H", "2a", 0.1052, 0.4598, 0.6104], ["H", "2a", 0.1244, 0.8889, 0.2536], ["H", "2a", 0.1036, 0.6849, 0.4296], ["H", "2a", 0.1818, 0.6577, 0.031], ["H", "2a", 0.1997, 0.0659, 0.4489], ["H", "2a", 0.2975, 0.99, 0.8307], ["H", "2a", 0.2971, 0.2175, 0.6499], ["H", "2a", 0.3715, 0.8747, 0.2071], ["H", "2a", 0.3695, 0.9698, 0.0582], ["H", "2a", 0.4003, 0.4757, 0.4109], ["H", "2a", 0.443, 0.706, 0.1045], ["H", "2a", 0.4606, 0.4414, 0.2734], ["H", "2a", 0.4988, 0.2347, 0.386], ["O", "2a", 0.0292, 0.8115, 0.9015], ["O", "2a", 0.1979, 0.5526, 0.2208], ["O", "2a", 0.2978, 0.2343, 0.2959], ["O", "2a", 0.3664, 0.365, 0.989], ["O", "2a", 0.4401, 0.479, 0.8227]], "relaxed_in": "r²SCAN+rVV10", "starting_structure": "a measured one from the Crystallography Open Database"}, "ground_state": {"method": "r²SCAN+rVV10", "program": "our DFT code", "energy_above_hull_meV_per_atom": 266, "magnetic_order": "none"}, "run_times": {"this_property": ["Our DFT code, r²SCAN+rVV10 single point with density of states (68 atoms, 36 k-points, 270-point k-mesh for the density of states): 2.2 min on 16 vCPUs (AMD EPYC)."]}}